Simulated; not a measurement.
{"formula": "Cs2AgCaF6", "space_group": "P4/mmm", "property": "orbital make-up of the electronic states", "method": {"name": "r²SCAN, with Löwdin's projections of the states", "program": "our DFT code", "known_error": "In our tests on 61 crystals, our DFT code and VASP agreed within 0.05 eV on a centre and 1 point on a share nine times in ten, but another choice of orbitals often changes a share by 10 to 60% of itself, and typically moves a centre by 0.1 eV, or by 0.3 for an early metal's d and 0.7 for a metal's p."}, "notes": ["Our DFT code projects the states on free atoms' orbitals, made orthogonal by Löwdin's method, and our own script averages over energy, so counts and shares are approximate.", "A shell's centre is the mean energy of the middle 80% of its filled states, over all its element's atoms, and its marks are the means around their 10% and 90% points. Its count includes its share of the bonds, so a formally empty shell has one too.", "What a shell has below the lowest energy that is counted, as in the 2s bands of N, O and F, is left out, so its count can be short.", "Energies are from the Fermi level, and states are counted down to −12 eV, or −17 for Cs 5p. A shell may have gaps between its marks, so its centre is a mean and needn't be a level. Weight in a distant band can pull a mark far out, and the centre too.", "Densities of states are of both spins, and are converged to about 5%, except beside narrow peaks and in dips. Those at the Fermi level are averaged over about 0.1 eV, so beside a steep edge they take in its tail.", "The empty d shell of Cs isn't projected on, though those of Ca, Sr and Ba are. So the other atoms' figures take in part of that weight, and can read up to about a fifth higher than they would beside one of those three.", "The rest of the states lies in shells that aren't named, such as most elements' outer s, or in no orbital, as between the atoms. Most metals' empty p shells aren't projected on, so their neighbours' counts and shares take in part of that weight.", "The empty d shell of Ca is projected on for the shares, and not for the counts.", "The d shell of Ca is wide enough to take in part of the neighbours' states, so its weight at the Fermi level can be too high.", "These states are calculated without spin–orbit coupling, which would split Cs 5p.", "The remaining notes are on the crystal's structure and ground state.", "Without a U, r²SCAN can turn an insulating oxide or halide with moments into a metal.", "r²SCAN can give a metal moments that are too large, or that the real one lacks, and can choose the wrong order."], "caution": "The crystal's structure or ground state is in some doubt; see the notes after the results.", "structure": {"cell": {"a": 4.494, "c": 8.888}, "sites": [["Cs", "2g", 0, 0, 0.2416], ["Ag", "1c", 0.5, 0.5, 0], ["Ca", "1d", 0.5, 0.5, 0.5], ["F", "2e", 0, 0.5, 0.5], ["F", "2f", 0, 0.5, 0], ["F", "2h", 0.5, 0.5, 0.2445]], "relaxed_in": "r²SCAN", "starting_structure": "a calculated one from the Alexandria database"}, "values": {"filled_shells": {"Cs 5p": {"electrons_per_atom": 5.9, "centre_eV": -6.42, "lower_mark_eV": -6.7, "upper_mark_eV": -5.0}, "Ag 4d": {"electrons_per_atom": 9.3, "centre_eV": -2.85, "lower_mark_eV": -5.0, "upper_mark_eV": -1.0}, "F 2p": {"electrons_per_atom": 5.8, "centre_eV": -3.05, "lower_mark_eV": -4.7, "upper_mark_eV": -2.1}}, "states_at_the_fermi_level_per_eV_per_atom": 0.11, "mean_states_per_eV_per_atom_in_ranges_from_the_fermi_level": {"−1.5 to 0 eV": 0.16, "−0.3 to 0 eV": 0.12, "0 to 0.3 eV": 0.11, "0 to 1.5 eV": 0.067}, "shares_at_the_fermi_level_percent": {"Ag 4d": 57, "F 2p": 40, "the rest": 2}, "states_at_the_fermi_level_per_eV_per_atom_of_its_element": {"Ag 4d": 0.63, "Ca 3d": 0.004, "F 2p": 0.074}}, "ground_state": {"method": "r²SCAN", "program": "our DFT code", "energy_above_hull_meV_per_atom": 19, "magnetic_order": "antiferromagnetic", "kind_of_order_is_decided_in_this_method": false}, "notes_on_the_results": {"notes": ["Within 1.5 eV of the Fermi level the density of states, per eV and atom and averaged over about 0.1 eV, is highest (0.30) at the lower end of that range. Within 1.5 eV of the Fermi level it is lowest (0.000) at the upper end of that range.", "The remaining notes are on the crystal's structure and ground state.", "The magnetic order is undecided, since the lowest states are too close to rank with confidence.", "The Ag ions lie on a symmetry axis and, by a rough count from the net moment, may have their d level partly filled, and no run started from a Jahn–Teller distortion that alternates from ion to ion. So r²SCAN could have missed a gap that needs such a distortion, or an order of the orbitals or charges."]}, "run_times": {"this_property": ["Our DFT code, r²SCAN single point with density of states, 2 runs (20 atoms, 192 k-points, 900-point k-mesh for the density of states, spin-polarised): 77 s to 3.2 min each on 16 vCPUs (Intel Xeon).", "Of these, the runs added for the analysis of the shells (methods run: r²SCAN) used 51 vCPU-minutes.", "Of these, the runs added for the analysis of the Fermi level (methods run: r²SCAN) used 21 vCPU-minutes.", "A calculation may also rest on runs that weren't added for it."]}}